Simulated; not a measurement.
{"formula": "CaAu2SnSe4", "space_group": "I222", "property": "infrared spectrum", "method": {"name": "r²SCAN+rVV10, from the harmonic vibrations at Γ and the Born charges, with the response to a field in r²SCAN", "program": "dft", "known_error": "In our tests of r²SCAN on 200 measured infrared and Raman lines of 41 crystals, half of the frequencies were within 1.6% and nine in ten within 7%, soft ones worst, but no intensity was compared with a measurement."}, "notes": ["By symmetry, the optical modes are 4A, seen in Raman spectra alone; and 6B1 + 5B2 + 6B3, seen in both Raman and infrared spectra.", "Only a few kinds of bond are examined in naming a mode's motion, so it may also stretch others.", "The lines are at their harmonic, transverse frequencies. Stability away from Γ wasn't calculated. Intensities are areas, averaged over directions and for a mole of the formula as it's written. A relative one has the largest as 100, and is null where symmetry forbids the line. Brackets give the direction of the field that is absorbed. Only the main shares of the kinetic energy are given.", "The values leave out spin–orbit coupling.", "The remaining notes are on the crystal's structure and ground state.", "The gap in r²SCAN+rVV10 is typically 20 to 30% too narrow, by our tests."], "caution": "Some of these results are doubtful; see the notes after them.", "structure": {"cell": {"a": 6.697, "b": 7.294, "c": 8.876}, "sites": [["Ca", "2a", 0, 0, 0], ["Au", "4h", 0.5, 0.2853, 0], ["Sn", "2d", 0, 0.5, 0], ["Se", "8k", 0.2111, 0.288, 0.8337]], "relaxed_in": "r²SCAN+rVV10", "starting_structure": "a calculated one from the Alexandria database"}, "values": {"infrared_active_lines": 17, "strongest_line_cm-1": 204, "its_intensity_km_per_mol": 401, "total_intensity_km_per_mol": 1071, "highest_polar_longitudinal_frequency_cm-1": 245, "lines": [{"frequency_cm-1": 29, "symmetry": "B1 (∥ c)", "relative_intensity": 6, "raman_active": true, "kinetic_energy": "Se 51%, Ca 41%"}, {"frequency_cm-1": 32, "symmetry": "B3 (∥ a)", "relative_intensity": 3, "raman_active": true, "kinetic_energy": "Se 52%, Ca 39%"}, {"frequency_cm-1": 49, "symmetry": "A", "relative_intensity": null, "raman_active": true, "kinetic_energy": "Au 99%"}, {"frequency_cm-1": 51, "symmetry": "B3 (∥ a)", "relative_intensity": 0, "raman_active": true, "kinetic_energy": "Au 88%"}, {"frequency_cm-1": 55, "symmetry": "B1 (∥ c)", "relative_intensity": 0, "raman_active": true, "kinetic_energy": "Sn 36%, Au 36%, Se 27%"}, {"frequency_cm-1": 62, "symmetry": "B2 (∥ b)", "relative_intensity": 0, "raman_active": true, "kinetic_energy": "Au 54%, Se 25%, Sn 16%"}, {"frequency_cm-1": 62, "symmetry": "B1 (∥ c)", "relative_intensity": 0, "raman_active": true, "kinetic_energy": "Au 77%, Se 21%"}, {"frequency_cm-1": 87, "symmetry": "B3 (∥ a)", "relative_intensity": 2, "raman_active": true, "kinetic_energy": "Sn 45%, Se 35%, Au 20%"}, {"frequency_cm-1": 112, "symmetry": "B2 (∥ b)", "relative_intensity": 2, "raman_active": true, "kinetic_energy": "Se 69%, Sn 24%"}, {"frequency_cm-1": 125, "symmetry": "A", "relative_intensity": null, "raman_active": true, "kinetic_energy": "Se 99%"}, {"frequency_cm-1": 148, "symmetry": "B3 (∥ a)", "relative_intensity": 22, "raman_active": true, "kinetic_energy": "Ca 53%, Se 47%"}, {"frequency_cm-1": 154, "symmetry": "B1 (∥ c)", "relative_intensity": 23, "raman_active": true, "kinetic_energy": "Ca 53%, Se 47%"}, {"frequency_cm-1": 183, "symmetry": "A", "relative_intensity": null, "raman_active": true, "kinetic_energy": "Se 100%", "motion": "stretches Sn–Se"}, {"frequency_cm-1": 189, "symmetry": "A", "relative_intensity": null, "raman_active": true, "kinetic_energy": "Se 100%", "motion": "stretches Au–Se"}, {"frequency_cm-1": 194, "symmetry": "B2 (∥ b)", "relative_intensity": 4, "raman_active": true, "kinetic_energy": "Se 98%", "motion": "stretches Au–Se"}, {"frequency_cm-1": 204, "symmetry": "B2 (∥ b)", "relative_intensity": 100, "raman_active": true, "kinetic_energy": "Ca 67%, Se 26%"}, {"frequency_cm-1": 216, "symmetry": "B3 (∥ a)", "relative_intensity": 70, "raman_active": true, "kinetic_energy": "Se 59%, Sn 26%", "motion": "stretches Sn–Se and Au–Se"}, {"frequency_cm-1": 228, "symmetry": "B1 (∥ c)", "relative_intensity": 32, "raman_active": true, "kinetic_energy": "Se 53%, Sn 31%, Au 15%", "motion": "stretches Sn–Se and Au–Se"}, {"frequency_cm-1": 230, "symmetry": "B3 (∥ a)", "relative_intensity": 2, "raman_active": true, "kinetic_energy": "Se 62%, Au 26%", "motion": "stretches Au–Se"}, {"frequency_cm-1": 231, "symmetry": "B1 (∥ c)", "relative_intensity": 0, "raman_active": true, "kinetic_energy": "Se 64%, Au 23%", "motion": "stretches Au–Se"}, {"frequency_cm-1": 244, "symmetry": "B2 (∥ b)", "relative_intensity": 0, "raman_active": true, "kinetic_energy": "Se 45%, Sn 39%, Ca 16%", "motion": "stretches Sn–Se"}]}, "ground_state": {"method": "r²SCAN+rVV10", "program": "dft", "energy_above_hull_meV_per_atom": 93, "magnetic_order": "none"}, "notes_on_the_results": {"notes": ["The Born charges, as means over directions and each element's atoms, are 2.52 for Ca, 0.33 for Au, 2.87 for Sn and −1.51 for Se. A line's dipole needn't follow from the mean Born charges, since their principal values run from 2.14 to 3.24 for Ca, from −0.08 to 0.98 for Au, from 2.15 to 3.67 for Sn and from −1.94 to −1.14 for Se.", "In this method a strain lowers the structure's energy, so it is mechanically unstable, and these values are for it undistorted."]}, "run_times": {"this_property": ["r²SCAN+rVV10 finite-difference Γ-point phonons with their ground state (8 atoms, 5×5×5 k-mesh): 2.2 min on 16 vCPUs (Intel Xeon).", "r²SCAN DFPT permittivity and Born charges with their ground state (8 atoms, 5×5×5 k-mesh, further k-points of its own for the field's response): 27 s on 16 vCPUs (Intel Xeon).", "Together these used 43 vCPU-minutes."]}}